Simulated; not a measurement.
{"material": "V₃Si on GaAs(001)", "family": "semiconductors under one contact", "design": {"semiconductor": "GaAs", "face": "(001)", "contact": "V3Si"}, "name": "V₃Si on GaAs(001)", "semiconductor": "GaAs", "semiconductor_face": "(001)", "contact": "V3Si", "contact_structure": "A15", "contact_space_group": "Pm-3n", "spin": "none, so any magnetic order is left out", "terminating_element": null, "segregated_element": null, "method": "Periodic cells of alternating semiconductor and contact, each with two interfaces and its own orientation of the contact, which takes the strain. The learned potential PET-MAD chose each cell's endings and arrangement. Our DFT code then relaxed all but the semiconductor's middle in r²SCAN (PAW, 480 eV). A barrier joins r²SCAN's Fermi level to the bulk's HSE06 band edges through the electrostatic potential in that middle, with spin–orbit coupling in the valence edge. It and the interface energy are means of the cell's two interfaces. The interface energy is against the bulk semiconductor and the strained contact, whose strain energy is the learned potential's, at the chemical potentials given, which are in the middle of any range that is left free, and against the pure element for any added atoms. That with no reservoir has each cell at the potentials that favour it least, of those that the two crystals allow. A relaxation has settled once its forces are under 0.12 eV/Å and the next step promises under 0.03 eV, or once they are under 0.35 eV/Å and two steps have gained under 0.03 eV.", "check_against_measurements": {"summary": "The calculated electron barriers were compared with 84 published values, for cleanly laid metals and a few silicides on 16 semiconductors, and their difference between two semiconductors under one contact was 0.42 eV off (root mean square), or 0.38 eV without two partly finished cases. Diamond, SiC, GaN and ZnO were then set aside, as their barriers had been 0.6 to 1.2 eV off in separate checks of changing the contact, and on the other eleven it was 0.30 eV off, against 0.58 eV for predicting none, with barriers that were 0.16 eV too low on average, and nearly 0.4 eV on ZnS, ZnTe and CdTe. The difference between two contacts on one III–V crystal was worse than predicting none, and so was that between two nitrides or other such compounds on Si or Ge. On Ge, counting a later comparison, six of the seven contacts that were calculated under 0.35 eV measure 0.49 to 0.60. The ordered alloys, InAs, GaSb, AlSb, AlP, BP, BAs, BeTe, CdSe, the polar faces of CdS, compound contacts on any of these but Si and Ge, hole barriers, interface energies and the effect of changing the face are unchecked.", "properties": {"electron barrier": {"bar": "missed, with an error in a change of 0.42 eV, against a bar of 0.40 and 1.50 for predicting no change, once two partly finished cases are counted", "least_change_taken_as_resolved": "0.45 eV"}}, "failed": {"a barrier's change between two contacts on one III–V crystal": "an error in a change of 0.22 eV, against a bar of 0.40 and 0.17 for predicting no change", "a barrier's change between two nitrides or other such compounds on Si or Ge": "an error in a change of 0.36 eV, against a bar of 0.40 and 0.26 for predicting no change"}}, "notes": ["with one cell, the barrier is that of the arrangement found, and another search could give a different one", "arsenic's chemical potential is against its layers as r²SCAN relaxed them, which lie much further apart than in grey arsenic", "every interface is clean and at 0 K; the search lets the outer 3 to 4 Å of each crystal mix, which for a reactive metal can take up most or all of the contact, as that may be only 11 Å thick", "the search is short and can miss the lowest arrangement, and the barriers have no image lowering or band bending", "the k-mesh is shifted to leave out the zone's centre, so states at a band's very edge aren't sampled; a negative barrier means that the Fermi level lies in the band, and its size is rough", "VASP supplied the band edges' small steps from the k-mesh to the true extrema, and the spin–orbit shift"], "caution": "Some of these results are doubtful; see the notes after them.", "electron_barrier_eV": 0.67, "hole_barrier_eV": 0.55, "hse06_band_gap_eV": 1.23, "interface_energy_J_per_m2": 0.6, "interface_energy_with_no_reservoir_J_per_m2": 1.33, "values_are": "means over the cells", "cells_without_a_result": 0, "barrier_standard_error_eV": 0.18, "barrier_standard_error_is": "from the difference between a cell's two interfaces", "chemical_potentials_against_the_elements_eV": {"Ga": -0.45, "As": -0.45, "V": -0.34, "Si": -1.01}, "cells": [{"contact_face": "(110)", "contact_strains_percent": [5.0, -1.0], "area_angstrom2": 96.5, "formula": "As54Ga48Si18V72", "electron_barrier_eV": 0.67, "hole_barrier_eV": 0.55, "interface_energy_J_per_m2": 0.6, "rough_electron_barriers_at_the_semiconductors_upper_and_lower_faces_from_the_field_in_its_middle_eV": [0.49, 0.85], "k_mesh": [4, 2, 1], "largest_force_eV_per_angstrom": 0.078, "relaxation_settled": true, "thickest_mixed_layer_angstrom": 0.0, "contact_atoms": 90, "contact_atoms_over_3.6_angstrom_from_the_semiconductors": 54, "structure_from_the_learned_potential": {"lattice_angstrom": [[8.019, 0.0, 0.0], [0.0, 12.029, 0.0], [-0.746, 2.471, 36.263]], "species": ["V", "V", "V", "V", "V", "V", "Si", "Si", "Si", "Si", "Si", "Si", "V", "V", "V", "V", "V", "V", "V", "V", "V", "V", "V", "V", "V", "V", "V", "V", "V", "V", "As", "As", "As", "As", "As", "As", "Ga", "Ga", "Ga", "Ga", "Ga", "Ga", "As", "As", "As", "As", "As", "As", "Ga", "Ga", "Ga", "Ga", "Ga", "Ga", "As", "As", "As", "As", "As", "As", "Ga", "Ga", "Ga", "Ga", "Ga", "Ga", "As", "As", "As", "As", "As", "As", "Ga", "Ga", "Ga", "Ga", "Ga", "Ga", "As", "As", "As", "As", "As", "As", "Ga", "Ga", "Ga", "Ga", "Ga", "Ga", "As", "As", "As", "As", "As", "As", "Ga", "Ga", "Ga", "Ga", "Ga", "Ga", "As", "As", "As", "As", "As", "As", "Ga", "Ga", "Ga", "Ga", "Ga", "Ga", "As", "As", "As", "As", "As", "As", "Ga", "Ga", "Ga", "Ga", "Ga", "Ga", "As", "As", "As", "As", "As", "As", "V", "V", "V", "V", "V", "V", "V", "V", "V", "V", "V", "V", "V", "V", "V", "V", "V", "V", "Si", "Si", "Si", "Si", "Si", "Si", "V", "V", "V", "V", "V", "V", "V", "V", "V", "V", "V", "V", "V", "V", "V", "V", "V", "V", "Si", "Si", "Si", "Si", "Si", "Si", "V", "V", "V", "V", "V", "V", "V", "V", "V", "V", "V", "V"], "cartesian_positions_angstrom": [[4.089, 7.074, -15.777], [1.444, 8.073, -15.773], [4.117, 4.047, -15.76], [6.778, 12.073, -15.751], [1.428, 11.085, -15.75], [6.765, 3.058, -15.75], [6.11, 5.553, -14.981], [7.439, 9.587, -14.977], [2.096, 5.57, -14.985], [0.759, 1.539, -14.944], [4.784, 1.556, -14.93], [3.435, 9.565, -14.941], [0.021, 7.036, -14.246], [0.167, 4.085, -14.225], [2.856, 12.106, -14.199], [2.704, 3.014, -14.194], [5.352, 11.027, -14.177], [5.52, 8.107, -14.193], [0.091, 11.57, -13.43], [2.758, 7.564, -13.439], [5.463, 3.57, -13.415], [4.1, 5.561, -13.416], [1.422, 9.563, -13.378], [6.774, 1.579, -13.306], [6.832, 9.132, -12.507], [1.529, 5.207, -12.46], [6.708, 5.974, -12.444], [1.372, 1.974, -12.422], [4.218, 1.184, -12.383], [4.052, 9.987, -12.28], [2.095, 11.603, -11.909], [0.682, 7.57, -11.915], [6.131, 11.533, -11.895], [4.758, 7.541, -11.892], [3.41, 3.595, -11.89], [7.534, 3.621, -11.865], [5.527, 2.027, -10.247], [1.92, 5.899, -10.019], [6.154, 6.057, -9.963], [1.908, 1.986, -9.932], [2.741, 10.061, -9.835], [5.422, 10.09, -9.805], [5.886, 3.989, -8.612], [2.085, 7.981, -8.623], [6.01, 0.105, -8.543], [6.062, 8.064, -8.525], [2.092, 12.018, -8.452], [1.953, 3.979, -8.442], [7.912, 3.969, -7.131], [0.003, 11.99, -7.122], [0.071, 8.047, -7.134], [4.045, 7.994, -7.099], [3.975, 4.011, -7.07], [4.072, 0.037, -7.028], [4.014, 2.027, -5.631], [4.012, 6.016, -5.66], [4.018, 10.014, -5.67], [8.006, 1.979, -5.685], [8.009, 6.007, -5.713], [8.031, 10.014, -5.673], [6.015, 10.024, -4.253], [6.015, 2.005, -4.253], [6.015, 6.015, -4.253], [2.005, 10.024, -4.253], [2.005, 2.005, -4.253], [2.005, 6.015, -4.253], [6.015, 0.0, -2.835], [6.015, 4.01, -2.835], [6.015, 8.019, -2.835], [2.005, 12.029, -2.835], [2.005, 4.01, -2.835], [2.005, 8.019, -2.835], [0.0, 8.019, -1.418], [0.0, 0.0, -1.418], [0.0, 4.01, -1.418], [4.01, 8.019, -1.418], [4.01, 0.0, -1.418], [4.01, 4.01, -1.418], [0.0, 10.024, 0.0], [0.0, 2.005, 0.0], [0.0, 6.015, 0.0], [4.01, 10.024, 0.0], [4.01, 2.005, 0.0], [4.01, 6.015, 0.0], [2.005, 6.015, 1.418], [2.005, 10.024, 1.418], [2.005, 2.005, 1.418], [6.015, 6.015, 1.418], [6.015, 10.024, 1.418], [6.015, 2.005, 1.418], [2.005, 8.019, 2.835], [2.005, 12.029, 2.835], [2.005, 4.01, 2.835], [6.015, 8.019, 2.835], [6.015, 12.029, 2.835], [6.015, 4.01, 2.835], [4.01, 4.01, 4.253], [4.01, 8.019, 4.253], [4.01, 0.0, 4.253], [8.019, 4.01, 4.253], [8.019, 8.019, 4.253], [8.019, 0.0, 4.253], [3.996, 6.036, 5.677], [3.994, 10.014, 5.706], [3.992, 1.992, 5.658], [8.035, 6.027, 5.661], [8.03, 10.034, 5.707], [8.032, 1.983, 5.675], [6.0, 1.973, 7.041], [6.026, 6.05, 7.045], [2.013, 2.009, 7.105], [1.994, 6.017, 7.11], [6.011, 10.026, 7.112], [2.003, 10.029, 7.17], [6.014, 4.01, 8.344], [2.006, 4.01, 8.524], [6.001, 12.031, 8.547], [6.017, 8.022, 8.554], [1.864, 8.009, 8.617], [2.132, 0.022, 8.616], [7.949, 3.941, 9.873], [4.078, 4.08, 9.878], [0.048, 0.145, 9.873], [3.942, 7.888, 9.877], [4.132, 0.179, 10.23], [7.886, 7.853, 10.24], [7.993, 10.128, 11.577], [4.058, 9.949, 11.578], [6.628, 5.901, 11.65], [5.419, 2.135, 11.651], [1.328, 2.054, 11.699], [2.704, 5.985, 11.694], [2.121, 11.638, 12.195], [1.908, 8.437, 12.198], [4.78, 7.561, 12.286], [7.265, 0.486, 12.289], [7.473, 3.607, 12.322], [4.571, 4.43, 12.324], [4.675, 0.035, 13.056], [7.372, 8.006, 13.052], [3.359, 2.032, 13.244], [0.672, 6.01, 13.237], [6.027, 10.037, 13.211], [2.013, 4.02, 13.258], [3.263, 9.489, 13.902], [0.763, 10.586, 13.904], [0.61, 1.464, 13.994], [3.418, 6.582, 13.99], [5.97, 5.505, 14.036], [6.074, 2.54, 14.039], [2.695, 12.031, 14.727], [1.332, 8.041, 14.725], [5.372, 8.053, 14.747], [6.675, 12.019, 14.751], [0.004, 4.021, 14.808], [4.022, 4.022, 14.811], [7.36, 9.554, 15.535], [4.687, 10.52, 15.535], [7.378, 6.532, 15.552], [4.669, 1.511, 15.558], [1.997, 5.548, 15.569], [2.03, 2.496, 15.571], [4.698, 6.045, 16.384], [7.355, 1.998, 16.387], [2.017, 10.036, 16.342], [6.025, 4.02, 16.451], [0.684, 0.007, 16.409], [3.347, 8.037, 16.406], [6.035, 8.528, 17.222], [0.692, 4.508, 17.261], [3.358, 0.496, 17.231], [0.674, 7.551, 17.229], [3.34, 3.537, 17.265], [6.016, 11.55, 17.226], [2.688, 6.032, 18.034], [5.355, 2.012, 18.041], [0.013, 10.041, 18.009], [6.696, 6.03, 18.034], [1.346, 2.012, 18.039], [4.02, 10.037, 18.011], [4.681, 7.553, 18.806], [7.355, 3.531, 18.832], [2.011, 11.554, 18.811], [4.7, 4.511, 18.831], [7.373, 0.5, 18.814], [2.028, 8.525, 18.802], [2.027, 4.021, 19.65], [4.683, 0.011, 19.634], [7.367, 8.034, 19.618], [3.354, 2.017, 19.701], [6.028, 10.043, 19.663], [0.68, 6.019, 19.683]]}, "structure_relaxed_in_r2scan": {"lattice_angstrom": [[8.019, 0.0, 0.0], [0.0, 12.029, 0.0], [-0.763, 2.457, 36.263]], "species": ["V", "V", "V", "V", "V", "V", "Si", "Si", "Si", "Si", "Si", "Si", "V", "V", "V", "V", "V", "V", "V", "V", "V", "V", "V", "V", "V", "V", "V", "V", "V", "V", "As", "As", "As", "As", "As", "As", "Ga", "Ga", "Ga", "Ga", "Ga", "Ga", "As", "As", "As", "As", "As", "As", "Ga", "Ga", "Ga", "Ga", "Ga", "Ga", "As", "As", "As", "As", "As", "As", "Ga", "Ga", "Ga", "Ga", "Ga", "Ga", "As", "As", "As", "As", "As", "As", "Ga", "Ga", "Ga", "Ga", "Ga", "Ga", "As", "As", "As", "As", "As", "As", "Ga", "Ga", "Ga", "Ga", "Ga", "Ga", "As", "As", "As", "As", "As", "As", "Ga", "Ga", "Ga", "Ga", "Ga", "Ga", "As", "As", "As", "As", "As", "As", "Ga", "Ga", "Ga", "Ga", "Ga", "Ga", "As", "As", "As", "As", "As", "As", "Ga", "Ga", "Ga", "Ga", "Ga", "Ga", "As", "As", "As", "As", "As", "As", "V", "V", "V", "V", "V", "V", "V", "V", "V", "V", "V", "V", "V", "V", "V", "V", "V", "V", "Si", "Si", "Si", "Si", "Si", "Si", "V", "V", "V", "V", "V", "V", "V", "V", "V", "V", "V", "V", "V", "V", "V", "V", "V", "V", "Si", "Si", "Si", "Si", "Si", "Si", "V", "V", "V", "V", "V", "V", "V", "V", "V", "V", "V", "V"], "cartesian_positions_angstrom": [[4.102, 7.08, -15.789], [1.463, 8.082, -15.779], [4.138, 4.07, -15.768], [6.804, 12.101, -15.761], [1.426, 11.086, -15.762], [6.763, 3.064, -15.764], [6.132, 5.558, -14.998], [7.435, 9.591, -15.007], [2.108, 5.587, -15.005], [0.784, 1.545, -14.973], [4.783, 1.572, -14.951], [3.445, 9.565, -14.966], [0.036, 7.059, -14.252], [0.202, 4.067, -14.234], [2.867, 12.092, -14.201], [2.712, 3.045, -14.204], [5.355, 11.051, -14.191], [5.528, 8.095, -14.205], [0.087, 11.574, -13.464], [2.764, 7.568, -13.442], [5.461, 3.568, -13.429], [4.112, 5.574, -13.417], [1.412, 9.561, -13.387], [6.791, 1.59, -13.34], [6.856, 9.15, -12.516], [1.56, 5.258, -12.476], [6.695, 5.94, -12.447], [1.344, 1.961, -12.429], [4.252, 1.205, -12.367], [4.016, 9.995, -12.298], [2.094, 11.618, -11.924], [0.657, 7.576, -11.906], [6.115, 11.531, -11.92], [4.779, 7.571, -11.904], [3.4, 3.596, -11.895], [7.543, 3.63, -11.878], [5.439, 1.976, -10.149], [1.982, 5.908, -10.02], [6.197, 6.024, -9.965], [1.852, 1.988, -9.939], [2.759, 10.092, -9.838], [5.386, 10.071, -9.836], [5.888, 3.958, -8.597], [2.086, 8.001, -8.621], [6.009, 0.064, -8.512], [6.057, 8.043, -8.535], [2.09, 12.03, -8.444], [1.947, 3.976, -8.439], [7.913, 3.968, -7.114], [0.009, 11.983, -7.115], [0.067, 8.044, -7.144], [4.042, 8.0, -7.102], [3.974, 4.014, -7.066], [4.072, 0.042, -7.014], [4.01, 2.033, -5.623], [4.012, 6.018, -5.66], [4.017, 10.015, -5.666], [8.008, 1.974, -5.68], [8.007, 6.011, -5.711], [8.032, 10.007, -5.669], [6.015, 10.024, -4.253], [6.015, 2.005, -4.253], [6.015, 6.015, -4.253], [2.005, 10.024, -4.253], [2.005, 2.005, -4.253], [2.005, 6.015, -4.253], [6.015, 0.0, -2.835], [6.015, 4.01, -2.835], [6.015, 8.019, -2.835], [2.005, 12.029, -2.835], [2.005, 4.01, -2.835], [2.005, 8.019, -2.835], [0.0, 8.019, -1.418], [0.0, 0.0, -1.418], [0.0, 4.01, -1.418], [4.01, 8.019, -1.418], [4.01, 0.0, -1.418], [4.01, 4.01, -1.418], [0.0, 10.024, 0.0], [0.0, 2.005, 0.0], [0.0, 6.015, 0.0], [4.01, 10.024, 0.0], [4.01, 2.005, 0.0], [4.01, 6.015, 0.0], [2.005, 6.015, 1.418], [2.005, 10.024, 1.418], [2.005, 2.005, 1.418], [6.015, 6.015, 1.418], [6.015, 10.024, 1.418], [6.015, 2.005, 1.418], [2.005, 8.019, 2.835], [2.005, 12.029, 2.835], [2.005, 4.01, 2.835], [6.015, 8.019, 2.835], [6.015, 12.029, 2.835], [6.015, 4.01, 2.835], [4.01, 4.01, 4.253], [4.01, 8.019, 4.253], [4.01, 0.0, 4.253], [8.019, 4.01, 4.253], [8.019, 8.019, 4.253], [8.019, 0.0, 4.253], [4.008, 6.037, 5.676], [3.993, 10.011, 5.696], [3.982, 1.994, 5.656], [8.044, 6.027, 5.658], [8.027, 10.038, 5.696], [8.02, 1.984, 5.674], [5.984, 1.97, 7.042], [6.042, 6.05, 7.047], [2.002, 1.996, 7.105], [2.006, 6.024, 7.106], [6.009, 10.024, 7.102], [2.0, 10.028, 7.159], [6.014, 4.009, 8.358], [2.005, 4.01, 8.506], [5.948, 12.026, 8.543], [6.071, 8.025, 8.552], [1.896, 8.01, 8.612], [2.101, 0.014, 8.612], [7.968, 3.934, 9.883], [4.06, 4.085, 9.884], [0.007, 0.131, 9.865], [3.986, 7.901, 9.868], [4.103, 0.16, 10.259], [7.921, 7.871, 10.268], [7.998, 10.134, 11.607], [4.054, 9.933, 11.607], [6.597, 5.911, 11.645], [5.451, 2.116, 11.648], [1.314, 2.033, 11.679], [2.716, 5.998, 11.673], [2.14, 11.633, 12.18], [1.893, 8.435, 12.178], [4.777, 7.554, 12.298], [7.273, 0.482, 12.299], [7.486, 3.642, 12.327], [4.562, 4.387, 12.324], [4.683, 0.026, 13.102], [7.364, 8.009, 13.1], [3.35, 2.025, 13.242], [0.68, 6.012, 13.233], [6.024, 10.033, 13.256], [2.015, 4.017, 13.225], [3.259, 9.513, 13.924], [0.77, 10.553, 13.926], [0.614, 1.486, 13.994], [3.419, 6.551, 13.986], [5.96, 5.507, 14.03], [6.086, 2.531, 14.033], [2.683, 12.04, 14.746], [1.347, 8.025, 14.742], [5.352, 8.048, 14.773], [6.697, 12.019, 14.773], [0.007, 4.024, 14.812], [4.023, 4.014, 14.813], [7.345, 9.535, 15.532], [4.705, 10.532, 15.534], [7.393, 6.528, 15.538], [4.66, 1.506, 15.545], [1.992, 5.529, 15.568], [2.038, 2.51, 15.573], [4.693, 6.041, 16.359], [7.363, 1.998, 16.36], [2.014, 10.032, 16.315], [6.025, 4.018, 16.454], [0.687, 0.006, 16.43], [3.342, 8.032, 16.426], [6.034, 8.524, 17.244], [0.688, 4.504, 17.27], [3.366, 0.493, 17.257], [0.667, 7.548, 17.247], [3.345, 3.533, 17.277], [6.016, 11.55, 17.242], [2.683, 6.029, 18.029], [5.357, 2.01, 18.031], [0.011, 10.037, 18.006], [6.695, 6.028, 18.024], [1.35, 2.012, 18.037], [4.02, 10.032, 18.003], [4.678, 7.554, 18.783], [7.352, 3.528, 18.8], [2.004, 11.548, 18.774], [4.705, 4.504, 18.801], [7.375, 0.484, 18.783], [2.032, 8.518, 18.778], [2.023, 4.02, 19.625], [4.672, 0.006, 19.612], [7.368, 8.034, 19.602], [3.359, 2.013, 19.728], [6.025, 10.043, 19.675], [0.673, 6.017, 19.7]]}}], "notes_on_the_results": {"notes": ["in cell 1 the two interfaces together are rich in the semiconductor's anions, as the search could choose among a face's endings and add atoms; a real contact with fewer to draw on could have another barrier", "the search could add or remove atoms at the chemical potentials given, as if from a reservoir, and the interface energy includes what that gained; had the two crystals been their only source, with pure elements left over, the same cells would give 1.33 J/m², or less if those elements reacted in turn", "the calculated gap is 0.2 to 0.4 eV narrower than the measured one"]}, "run_times": ["structure search with the learned potential PET-MAD, 2 runs (189 to 192 atoms): 981 to 1,164 s each on 16 vCPUs (AMD EPYC).", "r²SCAN relaxation in our DFT code (192 atoms): 295 s on 16 vCPUs (AMD EPYC).", "r²SCAN single point in our DFT code (192 atoms): 477 s on 60 vCPUs (AMD EPYC)."]}